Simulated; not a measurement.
{"formula": "InAsTe3", "space_group": "P2_1/m", "property": "effective masses", "method": {"name": "HSE06 with spin–orbit coupling and without phonons, as the bare bands' conductivity masses, averaged over each edge's carriers at 300 K", "program": "dft"}, "notes": ["Coordinates of k are in the reciprocal axes of the conventional cell."], "caution": "Some of these results are doubtful; see the notes after them.", "values": {"electron_mass_mₑ": 0.19, "electron_mass_in_the_lightest_direction_mₑ": 0.12, "electron_mass_in_the_heaviest_direction_mₑ": 0.67, "electron_density_of_states_mass_mₑ": 0.25, "effective_density_of_conduction_states_at_300_K_per_cm3": 3.1e+18, "hole_mass_mₑ": null}, "structure": {"cell": {"a": 7.06, "b": 4.163, "c": 10.237, "beta": 90.63}, "sites": [["In", "2e", 0.086, 0.25, 0.3245], ["As", "2e", 0.4047, 0.25, 0.702], ["Te", "2e", 0.0841, 0.25, 0.8425], ["Te", "2e", 0.4321, 0.25, 0.1567], ["Te", "2e", 0.7456, 0.25, 0.4979]], "relaxed_in": "r²SCAN+rVV10", "starting_structure": "a calculated one from the Alexandria database"}, "ground_state": {"method": "r²SCAN+rVV10", "program": "dft", "energy_above_hull_meV_per_atom": 25, "magnetic_order": "none"}, "notes_on_the_results": {"notes": ["Electrons at 300 K, from the DFT code's levels in HSE06, with spin–orbit coupling. The sums are on a k-mesh of 20,880 points, calculated only where there are carriers. HSE06's levels were found at 189 distinct points, and give a gap of 0.10 eV. The electrons lie in one valley at the zone-boundary point k = (0.5, 0, 0). Another minimum is 0.25 eV further from the gap, in one valley at the zone-boundary point k = (0.5, 0.5, −0.5).", "Over all their valleys, the conductivity mass is 0.12 mₑ along b, 0.17 at 16° from the normal to the bc plane and 0.67 at 16° from c, with a harmonic mean of 0.19. Within the layers the mass runs from 0.12 mₑ along b to 0.18 along a, with a harmonic mean of 0.14. The density-of-states mass is 0.25 mₑ, and so the complexity factor is 1.5, which is that mass over the conductivity mass's harmonic mean in all three directions, both unrounded, to the power 3/2. Among the calculated states within 0.1 eV of the edge, the next band lies at least 1.33 eV higher at the same wavevector. At the centre of the edge's valley, the two are 1.51 eV apart.", "By our limits, HSE06 was made self-consistent on a thinned k-mesh here. In our tests such a mesh left light masses up to 7% off where the direct gap was under 0.8 eV.", "The least direct gap is only 0.38 eV. Light masses often go nearly as that gap, and then share HSE06's error in it. Their mean at 300 K can be well above the mass at the edge itself.", "Holes at 300 K, from the DFT code's levels in HSE06, with spin–orbit coupling. The sums are on a k-mesh of 8,960 points, calculated only where there are carriers. HSE06's levels were found at 2,249 distinct points, and give a gap of 0.09 eV. Of the holes, 95% lie in four valleys near k = (0.15, 0.22, −0.39) and 5% in one valley at Γ, 0.03 eV further from the gap.", "Over all their valleys, the conductivity mass is 0.41 mₑ at 3° from [101], 0.57 along b and 0.68 at 24° from [10−1], with a harmonic mean of 0.53. Within the layers the mass runs from 0.57 mₑ along b to 0.58 along a, with a harmonic mean of 0.58. The density-of-states mass is 1.56 mₑ, and so the complexity factor is 5.0, which is that mass over the conductivity mass's harmonic mean in all three directions, both unrounded, to the power 3/2. Among the calculated states within 0.1 eV of the edge and the valleys within 0.2 eV, the next band lies at least 0.18 eV lower at the same wavevector. At the centre of the edge's valley, the two are 0.44 eV apart.", "HSE06 can misplace one valley against another by 0.1 eV. The assured values, the least that such an error leaves, are 0.52 mₑ for the density-of-states mass and 1.7 for the complexity factor, with no valley beyond 0.2 eV moved towards the edge. Within such an error, in any valley, the conductivity mass is about 0.37 to 0.55 mₑ as the harmonic mean, 0.25 to 0.41 in the lightest direction and 0.68 to 1.08 in the heaviest.", "The holes' figures aren't settled, and so give no value, since between the two densest k-meshes that were run, the masses differ by up to 7%, and the complexity factors by up to 27%.", "The remaining notes are on the crystal's structure and ground state.", "The ground state's bands, in r²SCAN+rVV10, touch or overlap only slightly, and that functional can close a real gap.", "Spin–orbit coupling takes the ground state's density of states at the Fermi level from 0.02 to 0.06 per eV per atom."], "on_the_method": {"known_error": "We have no test on so narrow a gap, and in our tests on 15 crystals without moments and with gaps over 1 eV, HSE06's electron masses were typically 10% from the measured ones, while holes' are less sure."}}, "run_times": {"this_property": ["HSE06 single point with band energies, 3 runs (10 atoms, 72 k-points): from 40 s (bands at 10 k-points) to 87 s (bands at 9 k-points) on 16 vCPUs, summing to 2.9 min.", "r²SCAN single point with band energies, 2 runs (10 atoms, 30 k-points, bands at 83 k-points): 11 to 15 s each on 16 vCPUs (AMD EPYC).", "HSE06+SOC single point with band energies, 316 runs (10 atoms, 30 k-points): from 1.8 min (bands at 3 k-points) to 6.1 min (bands at 8 k-points) on 32 vCPUs (AMD EPYC), summing to 14 h.", "Together these used 452 vCPU-hours."]}}